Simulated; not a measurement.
{"formula": "Ba2Zn3Al4Sn", "space_group": "P-4m2", "property": "Mössbauer parameters", "of": {"nucleus": "119Sn"}, "method": {"name": "r²SCAN", "program": "dft", "known_error": "In our tests its isomer shifts missed 27 measured ones by 0.12 mm/s on average, and its splittings were typically a quarter off, and too large for tin(II)."}, "notes": ["The parameters are for atoms at rest. Velocities are for the γ ray of 23.87 keV. The splitting has the sign of eQVzz, for the excited level's tabulated quadrupole moment Q of −132 mb (Stone, IAEA, INDC(NDS)-0833, 2021).", "The isomer shift is against CaSnO₃ or SnO₂, from the density at the nucleus by a straight line that is fitted to the measured shifts of 27 sites. How well it ranks similar crystals hasn't been tested.", "Spin–orbit coupling is left out, which can move the gradients at and beside Sn. In our tests it moved some heavy elements' by next to nothing, and Bi's in Bi₂Se₃ by over half."], "values": {"sites": {"Sn": {"isomer_shift_mm_per_s": 1.94, "quadrupole_splitting_mm_per_s": 1.01, "Vzz_1e21_V_per_m2": -12.2, "asymmetry": 0, "Vzz_axis": "along c"}}}, "structure": {"cell": {"a": 4.531, "c": 11.352}, "sites": [["Ba", "2g", 0, 0.5, 0.254], ["Zn", "1a", 0, 0, 0], ["Zn", "2g", 0, 0.5, 0.6262], ["Al", "1c", 0.5, 0.5, 0.5], ["Al", "1d", 0, 0, 0.5], ["Al", "2g", 0, 0.5, 0.8594], ["Sn", "1b", 0.5, 0.5, 0]], "relaxed_in": "r²SCAN", "starting_structure": "a calculated one from the Alexandria database"}, "ground_state": {"method": "r²SCAN", "program": "dft", "energy_above_hull_meV_per_atom": 59, "magnetic_order": "none"}, "notes_on_the_results": {"notes": ["By Löwdin's projections, Sn's valence shell holds 1.27 s and 2.88 p electrons, of which the p orbital along the axis of Vzz holds 0.98 electrons, and the two across it 0.95 each on average. These counts move charge from anions to cations, so they compare only between sites with like neighbours, and to about 0.03 electron. In our tests an imbalance of under 0.2 electron followed the gradient poorly. In a few test crystals an s electron was worth about +3.6 mm/s of shift, and a p electron −0.4."]}, "run_times": {"this_property": ["r²SCAN single point with electric field gradients (10 atoms, 1,620 k-points): 21 s on 16 vCPUs (AMD EPYC).", "r²SCAN single point with electric field gradients (10 atoms, 784 k-points): 47 s on 4 vCPUs (AMD EPYC).", "r²SCAN single point (10 atoms, 384 k-points): 32 s on 4 vCPUs (AMD EPYC).", "Together these used 11 vCPU-minutes."]}}